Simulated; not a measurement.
{"material": "GaN with Dy on 8.33% of the cation sites, stress-free", "series": ["GaN with 4 X on cation sites, in a cell of 48 formula units, stress-free: the element X changes", "GaN with n Dy on cation sites, in a cell of 48 formula units, stress-free: the number n changes"], "method": "Plane-wave PAW DFT in our DFT code, with static nuclei, in a neutral periodic cell of 48 formula units, Ga44Dy4N48. Structures were searched with the learned potential PET-MAD, which also proposed the steps, and relaxed on r²SCAN+rVV10's forces at the k-point (¼, ¼, ¼). Values in r²SCAN, PBEsol and LDA are each relaxed again in that functional, on its own lattice, and HSE06's are single points on the r²SCAN+rVV10 structures. Energies, gaps and charges are taken on four k-points that include Γ, after a search for lower electronic states, which also tries spin in the main method, and in the others if the gap is narrow. A gap is between the last filled and the first empty level there, a defect's included. The smooth cutoff is centred at 570 eV, or 510 eV in HSE06. The cell's size and c/a are free, and it keeps its hexagonal or cubic shape. The cations are in one fixed quasi-random arrangement. The 4f shell of Dy is held in the core. Coordinations are Hoppe's effective ones, with their weighted bond lengths. The layered structure is the wurtzite's own cell, relaxed with each column's mean buckling held at zero, so it needn't be a minimum. Rock salt and zinc blende have a quasi-random arrangement of their own. Two cells' levels are lined up by the mean electrostatic potential at their N atoms. There is no vibrational, surface or interface energy.", "known_errors": ["The checks against measurements give mean differences, for r²SCAN+rVV10 unless another method is named. Our marks were set beforehand. A value's is in brackets, and changes between compositions or stresses have to be within 50% of their size, with 80% going the right way.", "The lattice constant a, against AlScN and GaScN films: 0.8% off on 13 values (mark 1%); the changes are 31% off; 9 of 9 go the right way. This met our marks.", "The ratio c/a, against AlScN, AlBN, GaScN and ZnMgO films: 0.9% off on 20 values (mark 1.5%); the changes are 33% off; 12 of 12 go the right way. This met our marks.", "The HSE06 gap, against AlScN, AlBN, AlYN and ZnMgO films: 12% off on 13 values (mark 10%); the changes are 39% off; 7 of 8 go the right way. This missed our marks.", "The dopant's share past which rock salt is lower than wurtzite, against where it first appears in films: 33% off on 4 values (mark 25%). This missed our marks. It's 49% against 35 to 40% in AlScN, 37% against 58% in ZnMgO, and 19% against 30% in AlCrN.", "Other dopants weren't checked, nor the effects of vacancies or strain.", "VASP's r²SCAN+rVV10 differs by 1% on 7 energies (of 339 meV per formula unit on average).", "In undoped crystals, on 33 energies (of 350 meV per formula unit on average), the differences from the RPA are 3% for r²SCAN+rVV10, 5% for r²SCAN, 9% for PBEsol, 6% for LDA and 4% for HSE06.", "A doped cell's stress-free phases are searched twice, the second time harder. So a lower form may remain.", "Another quasi-random arrangement of the dopants changed 36 energies between phases by 5% on average, and 27 meV per formula unit at most."], "energy_over_the_wurtzite_phase_meV_per_formula_unit": {"layered hexagonal (held flat)": {"r²SCAN+rVV10": 419.5, "r²SCAN": 425.7, "PBEsol": 394.9, "LDA": 410.1, "HSE06": 421.8, "methods_agree_on_the_sign": "yes"}, "rock salt": {"r²SCAN+rVV10": 756.7, "r²SCAN": 811.6, "PBEsol": 717.4, "LDA": 732.4, "HSE06": 823.5, "methods_agree_on_the_sign": "yes"}, "zinc blende": {"r²SCAN+rVV10": 24.5, "r²SCAN": 24.8, "PBEsol": 21.6, "LDA": 20.7, "HSE06": 30.2, "methods_agree_on_the_sign": "yes"}}, "lowest_of_these": {"r²SCAN+rVV10": "wurtzite", "r²SCAN": "wurtzite", "PBEsol": "wurtzite", "LDA": "wurtzite", "HSE06": "wurtzite"}, "changes": {"from": "GaN, stress-free", "the layered hexagonal (held flat) phase's energy over the wurtzite phase's, in meV per formula unit": {"r²SCAN+rVV10": -70.7, "r²SCAN": -69.7, "PBEsol": -73.2, "LDA": -76.9, "HSE06": -67.9, "methods_agree_on_the_sign": "yes"}, "the rock salt phase's energy over the wurtzite phase's, in meV per formula unit": {"r²SCAN+rVV10": -134.6, "r²SCAN": -135.5, "PBEsol": -143.1, "LDA": -148.2, "HSE06": -131.6, "methods_agree_on_the_sign": "yes"}, "the zinc blende phase's energy over the wurtzite phase's, in meV per formula unit": {"r²SCAN+rVV10": 10.8, "r²SCAN": 10.8, "PBEsol": 10.0, "LDA": 9.9, "HSE06": 11.3, "methods_agree_on_the_sign": "yes"}, "the wurtzite phase's gap, in eV": {"r²SCAN+rVV10": -0.02, "r²SCAN": -0.02, "PBEsol": 0.0, "LDA": -0.01, "HSE06": -0.05, "methods_agree_on_the_sign": "too close to tell"}, "the wurtzite phase's last filled and first empty levels, in eV": {"HSE06": [-0.22, -0.28]}}, "phases": {"wurtzite": {"search": "PET-MAD relaxed 51 starts, of which 51 kept this phase, and r²SCAN+rVV10 refined 2.", "r²SCAN+rVV10": {"a_A": 3.231, "c_A": 5.214, "c_over_a": 1.614, "mean_u": 0.3792, "least_and_most_buckling_of_a_column_A": [0.49, 0.68], "volume_per_cation_site_A3": 23.57, "by_element": {"Ga": {"coordination": 4.0, "bond_A": 1.952, "bader_charge_e": 1.65}, "Dy": {"coordination": 4.0, "bond_A": 2.204, "bader_charge_e": 1.91}, "N": {"coordination": 3.9, "bond_A": 1.96, "bader_charge_e": -1.68}}}, "r²SCAN": {"a_A": 3.239, "c_A": 5.225}, "PBEsol": {"a_A": 3.236, "c_A": 5.222}, "LDA": {"a_A": 3.205, "c_A": 5.176}, "gap_eV": {"r²SCAN+rVV10": 2.35, "r²SCAN": 2.34, "PBEsol": 1.89, "LDA": 2.12, "HSE06": 3.21}}, "layered hexagonal (held flat)": {"r²SCAN+rVV10": {"a_A": 3.364, "c_A": 4.713, "c_over_a": 1.401, "mean_u": 0.5, "least_and_most_buckling_of_a_column_A": [0.0, 0.0], "volume_per_cation_site_A3": 23.1, "by_element": {"Ga": {"coordination": 3.6, "bond_A": 1.953, "bader_charge_e": 1.69}, "Dy": {"coordination": 4.6, "bond_A": 2.232, "bader_charge_e": 1.91}, "N": {"coordination": 3.5, "bond_A": 1.962, "bader_charge_e": -1.71}}}, "r²SCAN": {"a_A": 3.364, "c_A": 4.762}, "PBEsol": {"a_A": 3.371, "c_A": 4.716}, "LDA": {"a_A": 3.341, "c_A": 4.665}, "gap_eV": {"r²SCAN+rVV10": 1.75, "r²SCAN": 1.72, "PBEsol": 1.29, "LDA": 1.54, "HSE06": 2.55}, "last_filled_and_first_empty_levels'_shifts_from_the_wurtzite_phase_eV": {"HSE06": [0.61, -0.05]}}, "rock salt": {"search": "PET-MAD relaxed 51 starts, of which 51 kept this phase, and r²SCAN+rVV10 refined 2.", "r²SCAN+rVV10": {"a_A": 4.286, "volume_per_cation_site_A3": 19.68, "by_element": {"Ga": {"coordination": 5.8, "bond_A": 2.116, "bader_charge_e": 1.72}, "Dy": {"coordination": 6.0, "bond_A": 2.302, "bader_charge_e": 1.95}, "N": {"coordination": 5.7, "bond_A": 2.126, "bader_charge_e": -1.74}}}, "r²SCAN": {"a_A": 4.297}, "PBEsol": {"a_A": 4.293}, "LDA": {"a_A": 4.254}, "gap_eV": {"r²SCAN+rVV10": 1.1, "r²SCAN": 1.09, "PBEsol": 0.58, "LDA": 0.62, "HSE06": 1.82}, "last_filled_and_first_empty_levels'_shifts_from_the_wurtzite_phase_eV": {"HSE06": [0.38, -1.0]}}, "zinc blende": {"search": "PET-MAD relaxed 51 starts, of which 51 kept this phase, and r²SCAN+rVV10 refined 2.", "r²SCAN+rVV10": {"a_A": 4.552, "volume_per_cation_site_A3": 23.57, "by_element": {"Ga": {"coordination": 4.0, "bond_A": 1.952, "bader_charge_e": 1.64}, "Dy": {"coordination": 4.0, "bond_A": 2.201, "bader_charge_e": 1.89}, "N": {"coordination": 3.9, "bond_A": 1.961, "bader_charge_e": -1.66}}}, "r²SCAN": {"a_A": 4.562}, "PBEsol": {"a_A": 4.558}, "LDA": {"a_A": 4.516}, "gap_eV": {"r²SCAN+rVV10": 2.22, "r²SCAN": 2.22, "PBEsol": 1.77, "LDA": 1.99, "HSE06": 3.07}, "last_filled_and_first_empty_levels'_shifts_from_the_wurtzite_phase_eV": {"HSE06": [-0.01, -0.15]}}}, "r²SCAN+rVV10_structure_of_the_wurtzite_phase": {"cell_A": [[9.693, 0.0, 0.0], [0.0, 11.193, 0.0], [0.0, 0.0, 10.427]], "fractional_positions": {"Ga": "0.9990 0.0022 0.0002; 0.1650 0.2505 0.9987; 0.0016 0.1670 0.2508; 0.1577 0.4148 0.2467; 0.9940 0.9996 0.5007; 0.1599 0.2516 0.5006; 0.9997 0.1673 0.7496; 0.1631 0.4185 0.7536; 0.9982 0.5007 0.9999; 0.1643 0.7495 0.0001; 0.0027 0.6673 0.2505; 0.1595 0.9156 0.2459; 0.9931 0.4982 0.5013; 0.1585 0.7538 0.5006; 0.0006 0.6653 0.7498; 0.1623 0.9159 0.7562; 0.3321 0.0002 0.0027; 0.5005 0.2468 0.0051; 0.3294 0.1721 0.2472; 0.5066 0.4077 0.2496; 0.5068 0.2445 0.4957; 0.3306 0.1606 0.7538; 0.3311 0.5018 0.0102; 0.4957 0.7527 0.9946; 0.3287 0.6786 0.2480; 0.5017 0.9204 0.2452; 0.5060 0.7537 0.5065; 0.3276 0.6704 0.7521; 0.5009 0.9171 0.7550; 0.6687 0.0005 0.9995; 0.8340 0.2489 0.0001; 0.6701 0.1637 0.2498; 0.8365 0.4102 0.2509; 0.6748 0.9974 0.4996; 0.8337 0.2487 0.4998; 0.6689 0.1592 0.7489; 0.8390 0.4155 0.7515; 0.6690 0.4959 0.0018; 0.8390 0.7534 0.9971; 0.8388 0.9209 0.2499; 0.6777 0.4989 0.5041; 0.8355 0.7505 0.5053; 0.6720 0.6701 0.7524; 0.8362 0.9175 0.7509", "Dy": "0.3336 0.9995 0.4930; 0.5002 0.4115 0.7494; 0.3293 0.5039 0.4791; 0.6663 0.6692 0.2459", "N": "0.0005 0.0050 0.1866; 0.1639 0.2514 0.1850; 0.9981 0.1637 0.4396; 0.1401 0.4078 0.4304; 0.0004 0.0018 0.6895; 0.1673 0.2506 0.6907; 0.9998 0.1672 0.9373; 0.1661 0.4178 0.9433; 0.9962 0.5018 0.1869; 0.1629 0.7503 0.1861; 0.9977 0.6631 0.4399; 0.1431 0.9109 0.4305; 0.0002 0.4993 0.6897; 0.1627 0.7531 0.6896; 0.0005 0.6655 0.9368; 0.1645 0.9165 0.9441; 0.3298 0.0030 0.1953; 0.5014 0.2432 0.1909; 0.3306 0.1891 0.4312; 0.5241 0.4077 0.4396; 0.3297 0.9946 0.7058; 0.4994 0.2240 0.6806; 0.3326 0.1673 0.9423; 0.4964 0.4159 0.9607; 0.3333 0.5020 0.2048; 0.4813 0.7622 0.1771; 0.3333 0.6969 0.4337; 0.5243 0.9096 0.4301; 0.3160 0.5096 0.6910; 0.4998 0.7502 0.6956; 0.3304 0.6663 0.9405; 0.5007 0.9198 0.9414; 0.6702 0.9996 0.1864; 0.8360 0.2462 0.1883; 0.6720 0.1614 0.4372; 0.8344 0.4131 0.4384; 0.6694 0.9947 0.6888; 0.8323 0.2491 0.6887; 0.6669 0.1670 0.9381; 0.8346 0.4145 0.9387; 0.6709 0.4812 0.1855; 0.8537 0.7616 0.1818; 0.6689 0.6652 0.4578; 0.8350 0.9139 0.4384; 0.6864 0.5081 0.6896; 0.8377 0.7529 0.6929; 0.6677 0.6668 0.9452; 0.8343 0.9190 0.9376"}}, "run_times": ["one phase's search with PET-MAD, and its r²SCAN+rVV10 relaxations in our DFT code, 6 runs (96 atoms): 142 to 423 s each on 8 vCPUs (Intel Xeon).", "one route's r²SCAN+rVV10 relaxations and elastic bands in our DFT code, with starts and steps from PET-MAD (96 atoms): 1,577 s on 8 vCPUs (Intel Xeon).", "r²SCAN+rVV10 single points in our DFT code, with a search for lower electronic states and Bader charges (96 atoms): 1,019 s on 8 vCPUs (AMD EPYC).", "the phases, bands and saddle relaxed again in r²SCAN, in our DFT code, with steps from PET-MAD (96 atoms): 773 s on 8 vCPUs (Intel Xeon).", "r²SCAN single points in our DFT code, with a search for lower electronic states (96 atoms): 467 s on 8 vCPUs (Intel Xeon).", "the phases, bands and saddle relaxed again in PBEsol, in our DFT code, with steps from PET-MAD (96 atoms): 2,038 s on 8 vCPUs (Intel Xeon).", "PBEsol single points in our DFT code, with a search for lower electronic states (96 atoms): 1,463 s on 8 vCPUs (Intel Xeon).", "the phases, bands and saddle relaxed again in LDA, in our DFT code, with steps from PET-MAD (96 atoms): 608 s on 8 vCPUs (Intel Xeon).", "LDA single points in our DFT code, with a search for lower electronic states (96 atoms): 2,029 s on 8 vCPUs (Intel Xeon).", "HSE06 single points in our DFT code, with a search for lower electronic states (96 atoms): 3,660 s on 16 vCPUs (Intel Xeon)."]}